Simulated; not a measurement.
{"formula": "InSb", "space_group": "P6_3mc", "property": "lattice thermal conductivity", "of": {"temperature_K": 600}, "method": {"name": "the phonons' Boltzmann equation with three-phonon, four-phonon and isotope scattering, and wave-like tunnelling between branches, on forces from r²SCAN+rVV10", "program": "The DFT code, phono3py 4.13 and FourPhonon 1.3, with our own scripts for the force constants", "known_error": "In our test of r²SCAN near 300 K on 44 crystals that are bonded in three dimensions, it lay typically 13% above single crystals' measured values and 50% above polycrystals', and one in ten was off by a factor of 2."}, "notes": ["The conductivity is a mean over directions, for the perfect lattice as it is at 0 K, whether or not that survives to this temperature.", "The force constants were fitted to the forces in 108 randomly displaced supercells, without the long-range forces of Born charges, for which the crystal's gap in r²SCAN+rVV10 is too narrow.", "The strongest bonds set the cubic forces' share, which says little of a loosely held atom.", "The carriers' medians are weighted by the heat that each mode carries, and that of the free path needn't be the product of the other two. These medians follow whichever modes still carry the heat, so more scattering can raise them.", "Branches are counted from the lowest at each wavevector.", "The phonons' mesh has 3,971 wavevectors, and a listed mode's share of the heat is that of all its equivalent wavevectors together. The modes nearest Γ also stand for the longer waves that the mesh misses, so their shares, and those of the lowest frequencies, depend on the mesh. The four-phonon rates are sampled at random, so the lifetime and share of a mode that is scattered mostly that way can be far off.", "Tunnelling between branches is in the conductivity, and is left out of the shares of the heat and of the medians. Tunnelling isn't calculated again for any figure in grains, with one isotope or without four-phonon scattering.", "The grains' walls are taken to scatter every phonon.", "Wavevectors q are in the reciprocal axes of the conventional cell.", "The values leave out spin–orbit coupling.", "The remaining notes are on the crystal's structure and ground state.", "A real form can lie above another if it is made at high pressure or temperature. DFT can also misrank two forms, as r²SCAN puts rutile above anatase, and hcp Co above bcc.", "With spin–orbit coupling a gap in r²SCAN+rVV10 is usually too narrow, so it needn't be nearer the real one than the gap without."], "caution": "The crystal's structure or ground state is in some doubt; see the notes after the results.", "values": {"conductivity_W_per_m_K": 4.5, "conductivity_by_axis_W_per_m_K": {"a": 4.5, "b": 4.5, "c": 4.5}, "isotopically_pure_conductivity_W_per_m_K": 4.5, "conductivity_in_100_nm_grains_W_per_m_K": 2.6, "lattice_thermal_diffusivity_mm2_per_s": 3.8, "isochoric_heat_capacity_MJ_per_m3_K": 1.19, "heat_carriers": {"median_free_path_nm": 62, "median_speed_km_per_s": 1.8, "median_lifetime_ps": 25, "percent_of_heat_capacity_that_carries_half_the_heat": 1.4}, "frequency_below_which_heat_is_carried_cm-1": {"50%": 32, "90%": 82}, "percent_of_heat_by_frequency_cm-1": {"0 to 20": 31, "20 to 40": 32, "40 to 60": 21, "60 to 80": 6, "80 to 100": 3, "100 to 120": 4, "over 120": 3}, "percent_of_heat_by_branch": {"1": 25, "2": 29, "3": 15, "4": 6, "5": 19, "6": 3, "7 to 12": 3}, "modes_that_carry_the_most_heat": [{"branch": 3, "at": "q = (1/19, 0, 0)", "equivalent_wavevectors": 6, "frequency_cm-1": 16, "speed_km_per_s": 3.7, "lifetime_ps": 180, "percent_of_heat": 4.4}, {"branch": 2, "at": "q = (1/19, 0, 1/11)", "equivalent_wavevectors": 12, "frequency_cm-1": 13, "speed_km_per_s": 2.1, "lifetime_ps": 300, "percent_of_heat": 4.3}, {"branch": 2, "at": "q = (1/19, 0, 0)", "equivalent_wavevectors": 6, "frequency_cm-1": 8, "speed_km_per_s": 1.8, "lifetime_ps": 500, "percent_of_heat": 3.1}, {"branch": 1, "at": "q = (1/19, 0, 1/11)", "equivalent_wavevectors": 12, "frequency_cm-1": 11, "speed_km_per_s": 1.8, "lifetime_ps": 280, "percent_of_heat": 2.7}, {"branch": 3, "at": "q = (1/19, 0, 1/11)", "equivalent_wavevectors": 12, "frequency_cm-1": 21, "speed_km_per_s": 3.5, "lifetime_ps": 60, "percent_of_heat": 2.3}, {"branch": 1, "at": "q = (1/19, 0, 0)", "equivalent_wavevectors": 6, "frequency_cm-1": 7, "speed_km_per_s": 1.7, "lifetime_ps": 400, "percent_of_heat": 2.0}, {"branch": 2, "at": "q = (1/19, 0, 2/11)", "equivalent_wavevectors": 12, "frequency_cm-1": 19, "speed_km_per_s": 2.2, "lifetime_ps": 140, "percent_of_heat": 1.6}, {"branch": 2, "at": "q = (1/19, 1/19, 1/11)", "equivalent_wavevectors": 12, "frequency_cm-1": 17, "speed_km_per_s": 2.0, "lifetime_ps": 150, "percent_of_heat": 1.5}], "heat_capacity_weighted_anharmonic_linewidth_percent_of_frequency": 2.9, "that_linewidth_without_four_phonon_scattering_percent": 1.8, "cubic_forces_at_classical_thermal_displacements_percent_of_harmonic": 27, "four_phonon_percent_of_heat_carrying_phonons_scattering": 37, "tunnelling_percent_of_conductivity": 1}, "structure": {"cell": {"a": 4.597, "c": 7.575}, "sites": [["In", "2b", "1/3", "2/3", 0], ["Sb", "2b", "1/3", "2/3", 0.3737]], "relaxed_in": "r²SCAN+rVV10", "starting_structure": "a calculated one from the Materials Project"}, "ground_state": {"method": "r²SCAN+rVV10", "program": "dft", "energy_above_hull_meV_per_atom": 9, "magnetic_order": "none"}, "notes_on_the_results": {"notes": ["The conductivity would be 86% higher without four-phonon scattering, and 2% lower in the relaxation-time approximation. The rise without four-phonon scattering is more than those collisions' share suggests, partly since it rests on modes with little other scattering, which are sampled coarsely.", "Our own correction for the longest sound waves, which phono3py's mesh samples poorly, gives 9% of the conductivity.", "A separate calculation of its harmonic spectrum, by frozen waves, found no imaginary mode at its own wavevectors.", "The remaining notes are on the crystal's structure and ground state.", "The crystal lies 9 meV per atom above another structure of this formula, a measured one (COD 9008853) in space group F-43m.", "In r²SCAN+rVV10, a gap as narrow as this crystal's is often half the real one, or less."]}, "run_times": {"this_property": ["Drawing of randomly displaced supercells: 1 s on 4 vCPUs (AMD EPYC).", "r²SCAN+rVV10 single point, 112 runs: from 7 s (16 atoms, 3×3×3 k-mesh) to 52 s (32 atoms, 60 k-points) on 16 vCPUs, summing to 30 min.", "phono3py and FourPhonon, phonon Boltzmann transport with three-phonon scattering and randomly sampled four-phonon processes, after a fit of force constants to given forces (4 atoms, 3,971 three-phonon q-points): 5.3 min on 16 vCPUs (AMD EPYC).", "Together these used 9.4 vCPU-hours."]}}